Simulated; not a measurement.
{"fragment": "SiH2CH3", "formula": "SiCH5", "covered_by": "I*, 8 in the cell, or 5.9 a nm²", "face": "C54-TiSi₂(111)", "about": "Part of a network of reactions for the thermal atomic layer deposition of TiSi2 on itself. The slab was cut from the crystal at rev-vdW-DF2's lattice (a = 4.805, b = 8.267, c = 8.541 Å), and is 6.9 Å thick, with its lowest 42% of atoms held and Si outermost. In rev-vdW-DF2 it had the lowest surface energy of 26 endings of 9 low-index faces that aren't polar, each in its smallest cell, at chemical potentials midway between those of the film's equilibria with its two neighbouring solids. In rev-vdW-DF2's tests of this slab with Cl, CO and an adatom, a finer k-mesh than the energies' moved an energy of adsorption by up to 0.01 eV (1.1%), a wider cell (where the site was the same) by 0.006 eV (0.5%), and more held layers by 0.04 eV (3.5%), where the percentages are of those energies' mean size. The film is taken to be this form of the crystal, though it may grow in another, or be amorphous.", "method": "Plane-wave PAW DFT in our DFT code. rev-vdW-DF2 made the structures and vibrations, from starts that learned potentials proposed, and r²SCAN+rVV10, optB88-vdW and RPBE are single points on those structures. optB88-vdW is close kin to rev-vdW-DF2, so their agreement shows little. RPBE has no dispersion, so it binds large fragments too weakly, to the slab and to each other. A star marks what is adsorbed. Energies are electronic, with no zero-point energy unless they say so. PET-MAD ran with D3 dispersion. The slab is Ti24Si48, with its lowest 30 atoms held, in a cell of 1.36 nm² by 25 Å, with a dipole correction. Its k-mesh is 2×2 shifted for structures and 3×3 for energies, which are extrapolated from a Gaussian smearing of 0.2 eV. Each energy had a search for lower electronic states. rev-vdW-DF2's also tested for a magnet, and the other methods have spin only where it found one. In a bond or a structure the slab's atoms are marked (s) and the layer's (l), and z is from the slab's highest atom under the layer alone. Atoms count as bonded within 1.22 times the sum of their covalent radii plus 0.1 Å, and hollows of different stacking aren't told apart. Wavenumbers are with the slab held still, so by the reduced mass the stretch of a bond to one of its atoms is too low, by up to about half where that atom is much the lighter. The layer is held still too, so the stretch of a heavy atom's bond to one of its light atoms can be several times too low. The layer's copies are spectators, and whatever the equation names is added to them. Every structure has that same count, which stay whole on the slab but are arranged anew, and its energy is taken against the layer alone, as its own search arranged it, which needn't be the lowest way. What is added can squeeze the spectators into the rest of a small cell, which can cost more than on a wide face at this coverage. Only a metal atom that is added, bare or in a complex, may bond to spectators, and not if one of its ligands is their like. Any other bond to one counts as another species, and so as another step. Whether such a layer would form, or last at a process's temperature, isn't tested here.", "the_layer_alone_in_rev-vdW-DF2": {"copies_by_their_bonds": {"I to 1 Si and 1 Ti": 6, "I to 1 Si": 2}}, "known_errors": ["Against 9 binding energies of H, O and small molecules on Ru, Rh and Ir, derived from measurements, the mean absolute error was 0.33 eV (29% of the mean size) in rev-vdW-DF2, 0.49 (43%) in r²SCAN+rVV10, 0.33 (29%) in optB88-vdW and 0.29 (25%) in RPBE. In rev-vdW-DF2, all of them were too strong. RPBE's error is mostly that of NH₃ and two alkanes, which it binds too weakly or not at all. In rev-vdW-DF2, 7 differences between them of over 0.2 eV (0.61 on average) were 25% off, and 100% had the right sign. So rev-vdW-DF2 missed our pass mark (0.2 eV and 25%, with differences under 50% off and 85% right in sign). Trends between faces are barely tested. No measured case had a halogen, a precursor or a large ligand, or was on Mo or a compound.", "That check is of clean faces. Among spectators only two values were checked, water's binding among O on Ru and CO's barrier to burning among O on Rh (with 0.44 of a layer, against the measured 0.5), and the mean absolute error was 0.18 eV (20% of the mean size) in rev-vdW-DF2, 0.33 (37%) in r²SCAN+rVV10, 0.18 (21%) in optB88-vdW and 0.27 (30%) in RPBE. These are too few for a pass.", "A lower arrangement may exist. A fragment that is no step's reactant has seldom had such a start.", "Of 161 random states and tops on covered faces, a search twice as long from another seed found one lower by over 0.1 eV for 29 (18%), by 1.12 eV at most, and only a higher one for 25. It found one for 1 of the 2 that had none.", "In 14 random cases with no spin in the narrower cells, VASP's r²SCAN+rVV10 gave the saddles' heights over their two ends within 0.008 eV of this program's on average (1.0% of their mean size), and 0.04 eV at worst."], "search": "The learned potential PET-MAD relaxed 124 starts, and then 64 changes to the lowest. Some were set aside, as a spectator rose out of contact with the slab (17 starts); it bonded to a spectator (11 starts); it broke up (3 starts). Another learned potential relaxed the lowest again. DFT relaxed 5 of the proposed structures.", "reaction": "CH4(g) + SiH4(g) → SiH2CH3* + 1.5 H2(g)", "its_energy_eV": {"covered": {"rev-vdW-DF2": -0.09, "r²SCAN+rVV10": 0.05, "optB88-vdW": 0.02, "RPBE": 1.21, "range": "1.30 eV, 380% of their mean size (0.14 eV without RPBE)", "signs": "differ"}, "clean": {"rev-vdW-DF2": -0.29, "r²SCAN+rVV10": -0.3, "optB88-vdW": -0.25, "RPBE": 0.34}}, "rise_from_the_clean_face_eV": {"rev-vdW-DF2": 0.19, "r²SCAN+rVV10": 0.35, "optB88-vdW": 0.27, "RPBE": 0.87, "range": "0.68 eV, 162% of their mean size (0.16 eV without RPBE)", "signs": "agree"}, "in_rev-vdW-DF2": {"bonded": "Si to 1 Si and 1 Ti; H to 1 Ti", "bonded_on_the_clean_face": "Si to 1 Si and 1 Ti; H to 1 Ti", "bonds_to_the_slab_Å": {"Si5–Si(s)": [2.31], "Si5–Ti(s)": [2.93], "H7–Ti(s)": [2.0]}, "own_bonds_Å": {"C1–H2": 1.1, "C1–H3": 1.1, "C1–H4": 1.1, "C1–Si5": 1.87, "Si5–H6": 1.48, "Si5–H7": 1.57}, "bader_charge_e": 0.12, "bader_charges_e": {"C1": -0.72, "H2": 0.03, "H3": 0.04, "H4": 0.03, "Si5": 2.04, "H6": -0.65, "H7": -0.65}, "work_function_eV": {"the_layer_alone": 4.99, "with_it": 4.76}, "wavenumbers_cm-1": "61 124 145 186 213 301 437 621 681 706 747 853 1070 1227 1392 1392 1630 2186 2944 3019 3045", "to_the_nearest_spectators_Å": ["H6–I(l) 3.19", "H7–I(l) 3.44", "Si5–I(l) 3.94"], "structure_Å": "C1 0.00 0.00 2.97; H2 0.18 0.92 3.55; H3 0.91 -0.61 2.99; H4 -0.82 -0.56 3.43; Si5 -0.52 0.44 1.22; H6 -1.84 1.13 1.22; H7 0.55 1.39 0.58; Ti(s) 0.98 0.75 -1.27; Si(s) -0.47 -1.30 -0.29; I(l) -4.86 0.17 1.54; I(l) 1.87 4.57 0.72; I(l) -0.67 -3.48 1.52"}, "notes_on_the_results": {"doubts": ["SiH2CH3*, with the layer, moves an atom of the slab by about 1.27 Å, so it doesn't simply lie on the face as that was cut."]}, "run_times": ["a search for a fragment's layers with the learned potential PET-MAD (90 atoms): 1,979 s on 16 vCPUs (AMD EPYC).", "anneals by molecular dynamics, and relaxations with a learned potential, and not DFT (80 atoms): 102 s on one shared H100.", "relaxations with a learned potential, and not DFT, 2 runs (80 to 87 atoms): 1 to 2 s each on one shared H100.", "rev-vdW-DF2 relaxation of a slab in our DFT code, 10 runs (80 to 87 atoms): 59 to 628 s each on 16 vCPUs (AMD EPYC, Intel Xeon).", "rev-vdW-DF2 single point on a slab in our DFT code, with a search for lower electronic states, 4 runs (80 to 87 atoms): 37 to 451 s each on 16 vCPUs (AMD EPYC).", "a search for a fragment's poses with the learned potential PET-MAD (79 atoms): 230 s on 16 vCPUs (AMD EPYC).", "a search for a fragment's poses among spectators with the learned potential PET-MAD (87 atoms): 434 s on 16 vCPUs (AMD EPYC).", "r²SCAN+rVV10 single point on a slab in our DFT code, with a search for lower electronic states, 2 runs (80 to 87 atoms): 123 to 153 s each on 16 vCPUs (AMD EPYC).", "optB88-vdW single point on a slab in our DFT code, with a search for lower electronic states, 2 runs (80 to 87 atoms): 45 to 74 s each on 16 vCPUs (AMD EPYC).", "RPBE single point on a slab in our DFT code, with a search for lower electronic states, 2 runs (80 to 87 atoms): 40 to 85 s each on 16 vCPUs (Intel Xeon).", "rev-vdW-DF2 force constants of an adsorbate by finite differences in our DFT code, 2 runs (87 atoms): 232 to 1,204 s each on 16 vCPUs (AMD EPYC, Intel Xeon)."]}